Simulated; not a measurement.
{"formula": "SrAuSi3", "space_group": "I4mm", "property": "sound speeds, the Debye temperature, and rough estimates of the thermal conductivity", "method": {"name": "Christoffel's equation for sound, starting from the crystal as relaxed in MS2", "program": "VASP 6.6.1", "run_in": "MS2", "by_quantity": ["Debye temperature, longitudinal speed of sound, transverse speed of sound: MS2, from the elastic constants"], "in_general": "The elastic constants, from strained cells in the ground state's own method, give the speeds and the Debye temperature. Cahill's model gives the conductivity of a glass, and Slack's formula a rough one for the crystal, with no scattering calculated and the anharmonicity guessed from Poisson's ratio. In our test on 51 measured crystals, with r²SCAN's elastic constants, Slack's was typically off by a factor of 2.6, either way. The ground state's own program gives the stresses. Our own scripts fit the elastic constants to them, and apply the published formulas."}, "structure": {"cell": {"a": 4.414, "c": 9.801}, "sites": [["Sr", "2a", 0, 0, 0], ["Au", "2a", 0, 0, 0.3652], ["Si", "2a", 0, 0, 0.6224], ["Si", "4b", 0, 0.5, 0.243]], "relaxed_in": "MS2", "starting_structure": "a calculated one from the Materials Project"}, "values": {"longitudinal_sound_speed_of_a_polycrystal_in_km/s": 4.91, "shear_sound_speed_of_a_polycrystal_in_km/s": 2.68, "Debye_mean_of_the_sound_speeds_in_km/s": 2.98, "highest_sound_speed_in_any_direction_in_km/s": 5.09, "lowest_sound_speed_in_any_direction_in_km/s": 2.3, "acoustic_impedance_of_a_polycrystal_in_MRayl": 31.5, "Debye_temperature_from_the_elastic_constants_in_K": 332, "least_lattice_thermal_conductivity_at_300_K_by_Cahill's_model_in_W/(m_K)": 0.74, "lattice_thermal_conductivity_at_300_K_by_Slack's_formula_in_W/(m_K)": null}, "notes_on_the_results": {"notes": ["Sound, from the elastic constants by VASP's MS2: in a polycrystal 4.91 km/s lengthwise and 2.68 in shear, from a bulk modulus of 93.3 GPa, a shear modulus of 46.0 GPa and a density of 6.41 g/cm³. Its acoustic impedance is 31.5 MRayl.", "The three waves' speeds in km/s are 4.68, 3.02 and 2.53 along a; 4.90, 3.02 and 3.02 along c. Over all directions they range from 2.30 to 5.09.", "Debye temperature: 332 K, from a mean speed of 2.98 km/s, which is over the single crystal's directions and weights the slowest waves most.", "Cahill's model gives 0.74 W/(m K) at 300 K for the conductivity that its lattice would have as a glass, which is roughly the least that it could have.", "In MS2 it is a metal, whose electrons carry and scatter heat, so Slack's estimate is left out."]}, "run_times": {"this_calculation": ["The learned potential PET-OMat, finite-difference Hessian to precondition DFT's relaxation, 4 runs (5 atoms): 10 to 11 s each on 4 vCPUs (AMD EPYC), summing to 41 s.", "VASP, MS2 relaxation in a fixed cell for the elastic constants, 2 runs (5 atoms, 15×15×15 k-mesh, 3 steps): 9.9 to 11 min each on 32 vCPUs.", "VASP, MS2 relaxation in a fixed cell for the elastic constants, 2 runs (5 atoms, 15×15×15 k-mesh, 3 steps): 8.9 to 9.3 min each on 16 vCPUs (AMD EPYC).", "Together these used 16 vCPU-hours."]}}